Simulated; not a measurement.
{"material": "amorphous SiO₂/largely crystalline HfO₂ with an oxide layer of 75% B and 25% Tm", "family": "dipole layers between amorphous silica and largely crystalline hafnia", "design": {"dopant": "Tm", "codopant": "B", "share": 75}, "added_cations_1e14_per_cm2": {"B": 5.44, "Tm": 1.81}, "method": "Learned potentials made this structure. NEP89 quenched the two films, and PET-MAD relaxed them, and then, with every mass set to 25 u, melted the middle of the stack at 5000 K, held it at 3200 K for 4.5 ps, cooled it to 1400 K in 9 ps and then to 100 K, and relaxed it. r²SCAN in our DFT code at 500 eV (PAW, Γ point, dipole correction) then relaxed it for up to 12 steps, towards 0.12 eV/Å. Atoms tagged 0 stayed where the potentials put them, and those tagged 2 moved as one body. The undoped stacks' and crystalline oxides' values were calculated beforehand in our DFT code, with the same PAW files. A threshold shift is the vacuum step of a blank, which is the same stack with a layer of HfO₂, less this stack's. The learned potential is poor for open 4f shells, so it melted Lu in place of Tm, and only the DFT relaxation tells the two apart. There Tm is trivalent, with its 4f electrons held in the core, so their levels are left out of the gap.", "check_against_measurements": "This method missed its check: for six elements, differences between mean shifts were 0.32 V off, where 0.25 was allowed and predicting no change gives 0.44. That supports a large change's direction, and not its size. The other quantities are unchecked. No measured shift was compared for B. No measured shift was compared for Tm.", "limits": "There is no silicon channel, gate metal or fixed charge, and the layer was put at the interface by hand. The potentials have no explicit long-range electrostatics. PET-MAD's energies favour large dipoles more than r²SCAN's do, so it probably exaggerates differences between layers. The slab's free faces can set its gap. The melt's height is fixed by an assumed volume for each oxide, which the added thickness mostly repeats.", "note": "This is one small glass. Its step scatters from glass to glass by 0.6 to 1.2 V, depending on the layer, so only the mean of many is a prediction. A state's shares are as our DFT code divides it among the atoms, and another division would give other shares.", "caution": "Some of these results are doubtful; see the notes after them.", "zero_of_the_shifts": "The blank only adds HfO₂ to HfO₂, which should shift nothing, yet its vacuum step lies 0.26 ± 0.05 V from that of the stack with no layer, for an unknown cause. So the zero of these shifts is unsure by about that much, and those from the blank were mostly more negative than the measured ones. This layer's mean shift is negative from the blank and positive from the stack with no layer, so the calculation doesn't show which way it moves a threshold.", "threshold_shift_of_all_cells_V": {"mean": -0.228, "standard_error": 0.086, "cells": 127, "mean_from_the_stack_with_no_layer": 0.036}, "r2SCAN": {"vacuum_step_hafnia_less_silica_eV": -0.246, "slab_gap_eV": 4.146, "highest_filled_state_shares": {"O": 0.95, "Si": 0.0, "Hf": 0.05, "B": 0.0, "Tm": 0.0}, "lowest_empty_state_shares": {"O": 0.38, "Si": 0.0, "Hf": 0.62, "B": 0.0, "Tm": 0.0}, "threshold_shift_V": -1.12, "largest_force_left_eV_per_angstrom": 0.687, "dopants": {"B": {"effective_coordination_number": 2.97, "oxygen_bond_angstrom": 1.365, "share_of_its_oxygens_on_Si": 0.5, "share_of_its_oxygens_on_Hf": 0.38}, "Tm": {"effective_coordination_number": 5.23, "oxygen_bond_angstrom": 2.213, "share_of_its_oxygens_on_Si": 0.55, "share_of_its_oxygens_on_Hf": 0.64}}, "Si_O_Si_bridges": 41, "oxygens_on_one_Si": 14, "O_O_bonds": 0}, "structure_from_the_learned_potentials": {"cell_angstrom": [10.5, 10.5, 29.0], "elements": "O O O O O Si Si O Si Si Si Si O O O O O O Si O O O Si O Si Si O Si Si O O O O O O Si O O O O Si O O O O Si Si Si O O O Si Si Si O O O O O O O Si O O O Si O O Si Si O O Hf O O O Hf Hf O O O O Hf O O Hf O O Hf O Hf O O O Hf O O O O O Hf Hf O O O O O O O Hf O O O O O O O Hf Hf Hf Hf O O O O O Hf O O Hf Hf O O Hf Hf O O Hf Hf O Hf Hf O O B O O B Tm O O O B B O O O Tm O O B O B O", "tags": "00011101110100101100001110110011101000110001010010101100001001111000111112211211212111211122221112222112222221121112112221112222221211211211122111111111111111111111", "positions_angstrom": [[0.65, 7.372, 8.803], [7.923, 1.244, 9.032], [8.606, 9.774, 6.019], [1.087, 7.111, 17.762], [0.156, 9.75, 10.608], [7.892, 6.559, 10.204], [7.054, 9.508, 6.462], [5.118, 7.358, 13.033], [8.614, 2.648, 9.271], [5.193, 6.074, 12.071], [3.577, 5.791, 7.394], [9.179, 7.016, 14.007], [9.646, 9.429, 8.327], [1.666, 3.479, 5.467], [8.812, 7.928, 10.302], [0.365, 2.667, 7.565], [10.288, 6.873, 12.794], [5.012, 4.766, 13.048], [6.63, 6.561, 7.197], [2.725, 1.775, 7.089], [2.504, 6.864, 6.795], [7.392, 6.573, 8.642], [2.164, 7.345, 16.525], [1.522, 1.427, 11.53], [8.365, 4.405, 13.753], [6.426, 0.661, 8.769], [5.621, 0.279, 10.119], [10.295, 5.55, 11.83], [10.016, 9.482, 6.759], [9.395, 3.806, 5.694], [10.012, 2.046, 9.986], [9.096, 5.54, 10.74], [1.844, 6.43, 15.293], [0.58, 0.2, 6.576], [4.184, 1.552, 11.807], [1.262, 1.297, 7.578], [8.175, 3.65, 8.007], [7.003, 2.709, 5.768], [7.792, 3.4, 10.434], [3.881, 5.974, 11.114], [0.353, 3.848, 6.418], [1.536, 0.612, 9.007], [5.041, 6.431, 7.486], [2.026, 8.966, 16.081], [3.737, 4.37, 6.648], [4.192, 3.736, 14.026], [5.783, 1.675, 6.077], [3.136, 2.977, 6.083], [3.336, 4.369, 15.269], [4.432, 2.27, 5.35], [6.6, 7.455, 16.754], [7.929, 3.869, 6.421], [2.719, 5.105, 10.395], [0.596, 0.824, 10.322], [6.676, 9.743, 8.035], [6.801, 7.912, 6.292], [5.627, 1.62, 7.712], [6.175, 0.134, 5.636], [7.106, 4.712, 19.529], [0.434, 5.36, 7.035], [0.163, 8.031, 6.342], [10.132, 8.552, 9.568], [8.822, 8.558, 14.177], [6.552, 6.292, 11.139], [1.246, 5.381, 11.122], [0.928, 6.899, 7.248], [2.892, 5.455, 8.826], [7.207, 5.324, 6.31], [5.589, 0.8, 11.65], [2.818, 2.386, 11.742], [2.912, 3.497, 10.558], [2.822, 3.221, 13.163], [0.367, 2.912, 17.932], [1.606, 0.252, 21.637], [10.35, 8.358, 23.647], [8.1, 9.179, 18.713], [7.002, 9.368, 16.787], [3.353, 1.669, 22.12], [1.232, 2.671, 15.842], [0.083, 4.312, 19.522], [6.854, 0.299, 23.592], [3.623, 7.198, 17.204], [10.351, 6.917, 22.124], [6.839, 0.284, 15.018], [2.738, 0.235, 14.778], [8.689, 3.858, 19.993], [5.102, 8.032, 21.833], [1.972, 1.369, 17.857], [9.748, 8.072, 18.435], [9.162, 8.942, 16.46], [5.102, 9.505, 23.222], [8.613, 5.504, 21.638], [3.352, 0.3, 23.593], [8.599, 8.03, 21.836], [1.141, 0.721, 16.008], [6.953, 1.46, 19.972], [8.839, 6.159, 17.612], [6.848, 8.358, 23.65], [5.102, 2.783, 21.83], [6.854, 5.548, 23.592], [5.103, 4.255, 23.221], [1.514, 5.772, 19.437], [7.416, 0.796, 17.421], [10.355, 5.549, 23.597], [3.353, 5.55, 23.595], [3.353, 8.36, 23.648], [8.614, 0.252, 21.638], [1.605, 5.502, 21.638], [10.355, 0.298, 23.595], [4.382, 7.996, 18.841], [10.433, 1.672, 19.93], [8.603, 2.781, 21.835], [3.368, 9.62, 19.482], [10.376, 6.941, 19.989], [5.128, 2.694, 14.793], [1.602, 8.03, 21.837], [5.44, 9.656, 18.088], [1.793, 0.316, 19.561], [3.351, 6.92, 22.122], [6.85, 6.919, 22.124], [1.603, 9.505, 23.223], [3.337, 8.472, 14.132], [5.513, 4.554, 17.14], [2.343, 4.26, 18.211], [5.107, 0.256, 21.637], [10.354, 3.108, 23.644], [8.603, 9.504, 23.222], [6.851, 3.109, 23.646], [1.605, 2.78, 21.833], [1.605, 4.254, 23.222], [8.78, 0.671, 18.887], [3.355, 3.108, 23.647], [0.181, 9.687, 19.027], [6.724, 5.907, 17.974], [6.852, 1.671, 22.122], [4.917, 1.974, 17.652], [9.76, 6.289, 15.358], [8.606, 4.254, 23.222], [5.114, 0.803, 19.28], [6.022, 7.074, 19.405], [3.847, 3.553, 17.081], [10.354, 1.667, 22.121], [5.104, 5.505, 21.636], [3.408, 1.618, 20.045], [2.761, 9.419, 14.948], [8.781, 2.882, 18.291], [8.243, 3.674, 15.152], [4.651, 8.212, 13.96], [1.138, 4.551, 14.849], [5.721, 10.217, 12.837], [10.293, 10.306, 14.832], [7.963, 6.001, 13.668], [7.374, 2.94, 11.628], [6.071, 10.075, 14.157], [10.06, 1.094, 17.28], [3.162, 6.789, 19.974], [9.984, 4.395, 13.063], [6.816, 2.312, 16.074], [7.405, 3.749, 12.684], [6.899, 1.694, 11.824], [9.624, 5.668, 16.598], [5.558, 8.931, 14.76], [9.475, 9.318, 15.166], [10.441, 4.6, 16.729]]}, "structure_after_r2SCAN": {"cell_angstrom": [10.5, 10.5, 29.0], "elements": "O O O O O Si Si O Si Si Si Si O O O O O O Si O O O Si O Si Si O Si Si O O O O O O Si O O O O Si O O O O Si Si Si O O O Si Si Si O O O O O O O Si O O O Si O O Si Si O O Hf O O O Hf Hf O O O O Hf O O Hf O O Hf O Hf O O O Hf O O O O O Hf Hf O O O O O O O Hf O O O O O O O Hf Hf Hf Hf O O O O O Hf O O Hf Hf O O Hf Hf O O Hf Hf O Hf Hf O O B O O B Tm O O O B B O O O Tm O O B O B O", "tags": "00011101110100101100001110110011101000110001010010101100001001111000111112211211212111211122221112222112222221121112112221112222221211211211122111111111111111111111", "positions_angstrom": [[0.65, 7.372, 8.803], [7.923, 1.244, 9.032], [8.606, 9.774, 6.019], [1.798, 7.493, 17.331], [0.167, 9.777, 10.607], [8.023, 6.53, 10.137], [7.054, 9.508, 6.462], [5.231, 7.467, 12.731], [8.602, 2.66, 9.292], [5.378, 6.061, 11.986], [3.577, 5.791, 7.394], [9.498, 7.172, 13.727], [9.646, 9.429, 8.327], [1.666, 3.479, 5.467], [8.842, 7.939, 10.3], [0.365, 2.667, 7.565], [10.521, 6.95, 12.446], [5.338, 4.848, 13.073], [6.63, 6.561, 7.197], [2.725, 1.775, 7.089], [2.504, 6.864, 6.795], [7.392, 6.573, 8.642], [2.746, 7.722, 15.995], [1.412, 1.57, 11.538], [8.68, 4.532, 13.669], [6.426, 0.661, 8.769], [5.684, 0.314, 10.124], [10.477, 5.55, 11.61], [10.016, 9.482, 6.759], [9.395, 3.806, 5.694], [10.008, 2.048, 9.931], [9.309, 5.528, 10.487], [2.419, 6.762, 14.795], [0.58, 0.2, 6.576], [3.898, 1.081, 11.726], [1.262, 1.297, 7.578], [8.175, 3.65, 8.007], [7.003, 2.709, 5.768], [7.887, 3.435, 10.508], [4.095, 5.768, 11.037], [0.353, 3.848, 6.418], [1.536, 0.612, 9.007], [5.041, 6.431, 7.486], [2.503, 9.322, 15.534], [3.737, 4.37, 6.648], [4.451, 3.76, 13.912], [5.783, 1.675, 6.077], [3.136, 2.977, 6.083], [3.559, 4.404, 15.118], [4.432, 2.27, 5.35], [7.476, 7.749, 16.072], [7.929, 3.869, 6.421], [2.9, 4.943, 10.344], [0.585, 0.857, 10.321], [6.676, 9.743, 8.035], [6.801, 7.912, 6.292], [5.627, 1.62, 7.712], [6.175, 0.134, 5.636], [7.755, 5.086, 18.919], [0.434, 5.36, 7.035], [0.163, 8.031, 6.342], [10.161, 8.574, 9.575], [9.286, 8.746, 13.877], [6.76, 6.162, 11.103], [1.461, 5.238, 11.068], [0.928, 6.899, 7.248], [2.892, 5.455, 8.826], [7.207, 5.324, 6.31], [5.494, 0.936, 11.585], [2.864, 2.298, 11.668], [3.1, 3.327, 10.41], [3.124, 3.286, 12.965], [1.082, 3.318, 17.569], [2.343, 0.669, 21.191], [11.087, 8.774, 23.201], [8.866, 9.504, 18.438], [7.792, 9.613, 16.621], [4.09, 2.086, 21.675], [1.117, 2.955, 15.361], [0.783, 4.673, 19.163], [7.592, 0.716, 23.146], [4.251, 7.674, 16.583], [11.088, 7.334, 21.678], [7.159, 0.306, 14.932], [3.077, 0.695, 14.31], [9.353, 4.382, 19.545], [5.839, 8.449, 21.388], [2.86, 2.064, 17.247], [10.542, 8.432, 18.103], [9.972, 9.159, 16.112], [5.84, 9.922, 22.776], [9.35, 5.921, 21.192], [4.089, 0.717, 23.148], [9.336, 8.447, 21.39], [1.474, 1.074, 15.508], [7.654, 1.759, 19.561], [9.476, 6.481, 17.328], [7.586, 8.775, 23.204], [5.839, 3.2, 21.384], [7.591, 5.965, 23.147], [5.84, 4.672, 22.775], [2.227, 6.114, 19.037], [8.44, 1.075, 16.96], [11.092, 5.966, 23.151], [4.09, 5.967, 23.149], [4.09, 8.777, 23.202], [9.351, 0.669, 21.192], [2.342, 5.919, 21.192], [11.092, 0.715, 23.149], [4.912, 8.38, 18.284], [11.241, 2.043, 19.581], [9.34, 3.198, 21.389], [3.999, 10.084, 18.915], [11.072, 7.214, 19.584], [5.353, 2.741, 14.752], [2.339, 8.447, 21.391], [6.23, 9.95, 17.818], [2.386, 0.806, 19.006], [4.088, 7.337, 21.677], [7.587, 7.336, 21.678], [2.34, 9.922, 22.777], [3.555, 9.007, 13.375], [6.008, 4.773, 16.681], [3.007, 4.611, 17.903], [5.844, 0.673, 21.191], [11.092, 3.525, 23.199], [9.34, 9.921, 22.777], [7.588, 3.526, 23.2], [2.342, 3.198, 21.387], [2.342, 4.671, 22.776], [9.478, 1.013, 18.69], [4.092, 3.525, 23.201], [0.967, 9.866, 19.0], [7.275, 6.18, 17.308], [7.589, 2.088, 21.676], [5.779, 2.216, 17.405], [10.255, 6.477, 14.999], [9.343, 4.671, 22.776], [5.748, 1.048, 19.007], [6.535, 7.375, 18.647], [4.389, 3.587, 16.84], [11.091, 2.084, 21.675], [5.841, 5.922, 21.19], [4.069, 2.025, 19.6], [3.096, 9.861, 14.363], [9.578, 3.121, 18.014], [8.655, 4.08, 15.181], [4.801, 8.478, 13.498], [1.524, 4.893, 14.478], [6.242, 10.543, 12.691], [10.597, 10.662, 14.396], [8.274, 6.118, 13.444], [7.263, 3.121, 11.659], [6.362, 10.179, 14.029], [11.137, 1.138, 17.311], [3.846, 7.212, 19.526], [10.195, 4.471, 12.874], [7.295, 2.473, 15.841], [7.733, 3.496, 12.886], [6.116, 2.422, 11.606], [10.252, 6.017, 16.329], [5.65, 9.072, 14.415], [10.003, 9.534, 14.791], [11.215, 5.085, 16.499]]}, "notes_on_the_results": {"known_limit": "Where our DFT code holds a lanthanide's 4f shell in the core, it uses pslibrary's PAW files with an added f projector. That projector was set by agreement with VASP, so a repeat in VASP isn't wholly independent. "}, "run_times": ["melt and quench of 2 cells with the learned potential PET-MAD, 64 runs (164 atoms): 2,099 to 4,952 s each on 4 vCPUs (AMD EPYC, Intel Xeon).", "r²SCAN relaxation in our DFT code, 128 runs (164 atoms): 104 to 811 s each on 16 vCPUs (AMD EPYC, Intel Xeon).", "HSE06 single point in our DFT code, 4 runs (164 atoms): 453 to 1,046 s each on 16 vCPUs (AMD EPYC, Intel Xeon)."]}